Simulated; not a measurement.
{"formula": "Sc2SeS2", "space_group": "Immm", "property": "point defect", "of": {"defect": "interstitial Se"}, "method": {"name": "r²SCAN supercell at one k-point, searched from several starting structures in PBEsol, corrected for its size, and set against HSE06's band edges", "program": "VASP 6.6.1, with our DFT code for the band edges and the permittivity, and pydefect 0.10.1 for the correction", "known_error": "This sort of defect wasn't checked systematically, but donors' levels deeper than 0.1 eV were 0.4 eV from measured ones on average, and anion vacancies' 0.6 eV; formation energies were 0.5 eV off for Schottky and Frenkel pairs, nearly all in halides, and a like calculation of neutral oxygen vacancies was 0.8 eV off."}, "notes": ["Charges from +4 to −2 were calculated, in a supercell of 50 atoms whose images lie 10.9 Å apart. There, at one mean-value k-point, away from Γ, VASP relaxed 35 defect structures with PBEsol, and then, with r²SCAN, the best at each charge that the defect held. A relaxation stops, often at its first step in the second functional, once it is predicted to gain under 4 meV more in the first or 8 meV in the second, and that gain is counted. One that runs out of steps may have up to 50 meV left. The size correction (after Kumagai and Oba) uses a static permittivity of 15 to 22 by axis.", "The remaining notes are on the crystal's structure and ground state.", "The gap in r²SCAN is typically 20 to 30% too narrow, by our tests."], "caution": "Some of these results are doubtful; see the notes after them.", "values": {"host_band_gap_eV": 2.13, "stable_charges": [4, 3, 0, -1, -2], "further_charges_may_be_stable": true, "transition_levels": [{"charges": "+4/+3", "above_valence_band_eV": 0.06, "below_conduction_band_eV": 2.07}, {"charges": "+3/0", "above_valence_band_eV": 0.22, "below_conduction_band_eV": 1.9}, {"charges": "0/-1", "above_valence_band_eV": 1.92, "below_conduction_band_eV": 0.21}, {"charges": "-1/-2", "above_valence_band_eV": 2.04, "below_conduction_band_eV": 0.09}], "formation_energy_with_fermi_level_at_valence_band_top_eV": {"+4": 0.12, "+3": 0.18, "+2": 0.47, "+1": 0.74, "0": 0.85, "-1": 2.77, "-2": 4.81}, "formation_energy_with_fermi_level_in_mid_gap_eV": 0.85, "growth_for_these_energies": {"favours_the_defect": "most", "chemical_potentials_from_elements_at_0_K_eV": {"Se": 0.0}, "in_equilibrium_with": ["the phases into which the crystal would decompose, in its place", "elemental Se"]}, "opposite_growth": {"chemical_potentials_from_elements_at_0_K_eV": {"Se": -1.54}, "in_equilibrium_with": ["the phases into which the crystal would decompose, in its place", "solid Sc₂S₃ from the Materials Project", "solid Sc₂Se₃ from the Materials Project", "solid Sc₃S₄ (structure by analogy)"], "adds_to_formation_energy_eV": 1.54}, "unpaired_electrons": {"+4": 0, "+3": 1, "0": 0, "-1": 1, "-2": 0}, "capture_of_a_carrier": {"charge_before": 3, "captures": "electron", "zero_phonon_line_eV": 1.84, "relaxation_energy_eV": 0.4, "mean_phonon_energy_meV": 29, "huang_rhys_factor": 13.9, "classical_barrier_to_nonradiative_capture_eV": 1.29, "emission_peak_if_radiative_eV": 1.44, "emission_width_at_300_K_eV": 0.36}}, "structure": {"cell": {"a": 3.765, "b": 5.112, "c": 11.86}, "sites": [["Sc", "4i", 0, 0, 0.1631], ["Se", "2b", 0, 0.5, 0.5], ["S", "4j", 0.5, 0, 0.3098]], "relaxed_in": "r²SCAN", "starting_structure": "a calculated one, made by putting other elements into a structure from the Materials Project or the Crystallography Open Database and relaxing it with the learned potential PET-OMat"}, "ground_state": {"method": "r²SCAN", "program": "our DFT code", "energy_above_hull_meV_per_atom": 13, "magnetic_order": "none"}, "notes_on_the_results": {"notes": ["Aligned by the mean electrostatic potential, HSE06's valence-band top lies 0.27 eV below r²SCAN's, and its conduction-band bottom 0.28 eV above r²SCAN's, whose gap is 1.59 eV with the supercell's settings. Unless it is said below, a deep level stays put while those edges move, so its depth changes by that edge's shift.", "The level (+3/0) takes more than one electron at once (negative U), and there the charge +2 lies 0.06 eV higher and +1 lies 0.11 eV higher.", "At a charge of −2, it has 4 Sc at 2.80 to 2.84 Å, 1 Se at 2.99 Å and 4 S at 3.19 to 3.21 Å, and one Se atom has moved 1.5 Å away from it. At a charge of −1, with one unpaired electron and 70% of the atoms' spin on two Se, it has 1 Se at 2.67 Å, 4 Sc at 2.83 to 2.86 Å and 3 S at 3.25 Å, and one Se atom has moved 1.3 Å away from it. At a charge of 0, it has 1 Se at 2.35 Å and 2 Sc at 2.86 Å, and one Se atom has moved 1.2 Å away from it. At a charge of +3, with one unpaired electron and 53% of the atoms' spin on one Se, it has 1 S at 2.25 Å and 2 Se at 2.61 to 2.65 Å. At a charge of +4, it has 2 S at 2.32 Å and 2 Se at 2.66 Å.", "These energies put the crystal 13 meV per atom above its competing phases of other formulas, which is within the functional's error, so it is taken as level with them, which narrows the chemical potentials' range or fixes them.", "At a charge of +3 the defect can capture an electron from the conduction-band bottom, which frees 1.84 eV. The atoms then move, by 3.5 amu^½ Å in mass-weighted distance, and give 0.40 eV to phonons, so the emission peaks at 1.44 eV. Of that relaxation, 0.09 eV is the correction for the cell's size, mostly for the ions' polarisation beyond it. The motion and its forces are only those within the cell. By the forces that set off that motion, the phonons' mean energy is 29 meV, and so the Huang–Rhys factor is 14. That makes the band 0.25 eV wide at half its height in the cold, and 0.36 eV at 300 K. The two states' parabolas cross 1.3 eV up, which is the classical barrier to capture without light. Any error in HSE06's gap passes into these energies. This capture is at the level (+3/+2), 0.29 eV above the valence-band top and 1.84 eV below the conduction-band bottom. That isn't among the levels above, since the state at a charge of +2 misses being stable by 0.06 eV where it comes nearest. In that state, it has 1 S at 2.26 Å and 2 Se at 2.61 to 2.71 Å. Stiff modes rule the phonons' mean energy, so the Huang–Rhys factor is a lower bound. In our tests in GaN, this method's emission peaks were 0.15 to 0.9 eV too low.", "That near the valence-band top, and at so high a charge, (+4/+3) and (+3/0) may not lie in the gap at all, given the error of the correction for the cell's size. That near the conduction-band bottom, and at so high a charge, (−1/−2) may not lie in the gap at all, given the error of the correction for the cell's size. The search stops at a charge of +4, though the defect has more electrons to lose. So a level may be missing, and the formation energy too high where the Fermi level is low. Not every starting structure settled in the search for a distortion that traps a hole at a charge of −2, so a lower state at a charge of −1 may have been missed.", "These further numbers aren't settled. At a charge of −1 the search for a trapped hole found one that is bound by 1.94 eV, but its level reached the gap's other edge, where this method can't follow it.", "The size correction reaches 2.1 eV, so the energy at a charge of +4 is less sure. The level (+4/+3) lies inside r²SCAN's own valence band, and would leave the gap if it moved with that edge to HSE06's. The level (+3/0) lies inside r²SCAN's own valence band, and would leave the gap if it moved with that edge to HSE06's. The level (0/−1) lies inside r²SCAN's own conduction band, and would leave the gap if it moved with that edge to HSE06's. The level (−1/−2) lies inside r²SCAN's own conduction band, and would leave the gap if it moved with that edge to HSE06's. The charge −1 is stable by only 0.06 eV, which is within this method's error, so it may not be stable at all. Each charge's spin was chosen at a k-point that splits degenerate levels, and in PBEsol unless another came close there, so a higher one may be the true one. Only its likeliest places were calculated, so a lower one may have been missed. Only the nearest neighbours are listed, so longer bonds may be left out."]}, "run_times": {"this_property": ["Our DFT code, r²SCAN single point (5 atoms, 72 k-points): 5 s on 4 vCPUs (AMD EPYC).", "Our DFT code, HSE06 single point with band energies (5 atoms, 72 k-points, bands at 3 k-points): 80 s on 16 vCPUs (AMD EPYC).", "Our DFT code, r²SCAN single point with band energies (5 atoms, 243 k-points, bands at 4 k-points): 9 s on 4 vCPUs (AMD EPYC).", "Our DFT code, r²SCAN DFPT Γ-point phonons, permittivity and Born charges with their ground state (5 atoms, 144 k-points, further k-points of its own for the field's response): 17 s on 16 vCPUs (AMD EPYC).", "pydefect, finite-size charge corrections, 46 runs: 1 to 4 s each on 4 vCPUs, summing to 2.1 min.", "Its runs, timed or not, include those on the perfect crystal, and any on an element, but not those behind its hull of competing phases."]}}